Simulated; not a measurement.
{"formula": "Sc2CO", "space_group": "R-3m", "property": "plasma frequency and Fermi velocity", "method": {"name": "r²SCAN", "program": "The DFT code and BoltzTraP2 26.3.1", "known_error": "In our tests on 28 metals, its plasma frequencies missed the measured ones by 13% in the median and were mostly too high, most of all in the magnets Fe and FeSn, at 1.7 and 2.6 times the measured."}, "notes": ["BoltzTraP2 interpolated the bands from 1030 irreducible k-points. The sums over the Fermi surface are at 300 K, without spin–orbit coupling. The plasma frequency is Drude's, unscreened. All electrons are taken to have one mean free path λ, which isn't calculated. Correlations that make electrons heavier are left out."], "caution": "Some of these results are doubtful; see the notes after them.", "values": {"plasma_frequency_eV": 0.48, "rms_fermi_velocity_1e5_m_per_s": 2.34, "resistivity_times_mean_free_path_1e-16_ohm_m2": 558, "lowest_plasma_frequency_eV": 0.43, "highest_plasma_frequency_eV": 0.5, "resistivity_times_mean_free_path_along_best_axis_1e-16_ohm_m2": 523, "resistivity_times_mean_free_path_along_worst_axis_1e-16_ohm_m2": 647}, "structure": {"cell": {"a": 3.235, "c": 15.846}, "sites": [["Sc", "6c", 0, 0, 0.2536], ["C", "3a", 0, 0, 0], ["O", "3b", 0, 0, 0.5]], "relaxed_in": "r²SCAN", "starting_structure": "a calculated one from the Materials Project"}, "ground_state": {"method": "r²SCAN", "program": "dft", "energy_above_hull_meV_per_atom": 20, "magnetic_order": "none"}, "notes_on_the_results": {"notes": ["The plasma frequency is 0.50 eV in the ab plane and 0.43 along c, with a root mean square of 0.48. On their own k-mesh, these sums have 0.019 states per eV and atom at the Fermi level.", "The resistivity times λ is 523 × 10⁻¹⁶ Ω m² in the ab plane and 647 along c, with a harmonic mean of 558.", "In this method it has few carriers, whose number rests on a slight overlap of the bands, so these figures are only rough.", "The remaining notes are on the crystal's structure and ground state.", "The crystal lies 20 meV per atom above another structure of this formula, one from our own calculations in space group I4_1/amd.", "The ground state's bands, in r²SCAN, touch or overlap only slightly, and that functional can close a real gap."]}, "run_times": {"this_property": ["r²SCAN single point with band energies, 5 runs (4 atoms, 864 k-points): from 7 s (bands at 144 k-points) to 15 s (bands at 1,030 k-points) on 4 vCPUs (AMD EPYC), summing to 46 s.", "BoltzTraP2, band interpolation and Boltzmann transport, 3 runs (4 atoms, 3 bands): from 7 s (144 irreducible k-points) to 10 s (1,030 irreducible k-points) on 4 vCPUs (AMD EPYC), summing to 24 s.", "Together these used 4.7 vCPU-minutes."]}}